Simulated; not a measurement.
{"formula": "HfFe2Si2", "space_group": "Pbcm", "property": "surface energy and work function", "of": {"face": "(0 1 0)", "termination": "Fe, with Si at 0.26 Å beneath it as cut"}, "method": {"name": "r²SCAN on a slab", "program": "dft", "known_error": "In our r²SCAN tests on four faces of Fe and Ni, work functions were 0.25 to 1.0 eV too low, and Fe's mean surface energy matched measurement; other magnets' are untested."}, "notes": ["The slab was started in the crystal's magnetic order, and no other was tried at the face.", "The surface stress is rough: in our test on one face of a metal, it went from 0.8 to 1.9 N/m with the mesh and the thickness.", "The moments are sizes, for each element's outermost atoms, however deep those lie. Each is within a sphere whose radius is about 0.4 of its atom's shortest bond, so a change in that bond at the face changes the value by that alone.", "The cut parts a slightly buckled plane of atoms, and a face that ends in the whole plane can have very different values.", "The slab is bare and stoichiometric. A learned potential (PET-OMat) chose its cut and starting positions, from which r²SCAN relaxed it. A reconstruction may have been missed, and no other thickness was tried.", "The values leave out spin–orbit coupling.", "The remaining notes are on the crystal's structure and ground state.", "r²SCAN can give a metal moments that are too large, or that the real one lacks, and can choose the wrong order."], "values": {"surface_energy_J_per_m2": 2.25, "work_function_eV": 4.3, "tensile_surface_stress_averaged_over_directions_N_per_m": 1.4, "outer_atoms_move_out_from_slab_middle_A": {"Fe": -0.13}, "moment_within_spheres_of_topmost_atoms_μB": {"Fe": 2.35}, "their_moment_within_spheres_in_the_crystal_μB": {"Fe": 1.29}}, "structure": {"cell": {"a": 7.42, "b": 7.1, "c": 4.992}, "sites": [["Hf", "4d", 0.2476, 0.1005, 0.25], ["Fe", "4c", 0.6135, 0.25, 0], ["Fe", "4d", 0.1103, 0.4865, 0.25], ["Si", "4c", 0.9425, 0.25, 0], ["Si", "4d", 0.4162, 0.4501, 0.25]], "relaxed_in": "r²SCAN", "starting_structure": "a calculated one from the Materials Project", "slab": {"atoms": 40, "thickness_A": 14.2, "surface_cell": {"a": 4.99, "b": 7.42, "gamma": 90.0}}}, "ground_state": {"method": "r²SCAN", "program": "dft", "energy_above_hull_meV_per_atom": 0, "magnetic_order": "antiferromagnetic"}, "notes_on_the_results": {"notes": ["The cut breaks 21.6 Fe–Si (2.28 to 2.48 Å), 16.2 Hf–Fe (2.78 to 2.97 Å) and 16.2 Hf–Si (2.71 to 3.12 Å) bonds per nm², for the two new faces together."]}, "run_times": {"this_property": ["The learned potential PET-OMat, first guess at the structure, which DFT may not use (20 atoms): 13 s on 4 vCPUs (AMD EPYC).", "The learned potential PET-OMat, screening and relaxations of candidate slabs, 3 runs (at most 96 atoms): from 46 s (1 face) to 3.4 min (12 faces) on 16 vCPUs, summing to 5.3 min.", "r²SCAN relaxation in a fixed cell (60 atoms, 25 k-points, spin-polarised, cell with vacuum, 6 steps): 14 s on one H100 GPU.", "r²SCAN relaxation in a fixed cell, 2 runs (40 atoms, spin-polarised, cell with vacuum): 2.4 min (48 k-points, 5 steps) and 5.6 min (40 k-points, 6 steps) on 16 vCPUs (AMD EPYC).", "r²SCAN single point, 2 runs (spin-polarised): 10 s (20 atoms, 896 k-points) and 17 s (60 atoms, 56 k-points, cell with vacuum) on one H100 GPU.", "r²SCAN single point, 2 runs (spin-polarised): 5.2 min (20 atoms, 792 k-points) and 9.4 min (40 atoms, 88 k-points, cell with vacuum) on 4 vCPUs (Intel Xeon 6975P-C).", "r²SCAN single point, 2 runs (spin-polarised): 2.1 min (20 atoms, 880 k-points) and 4.5 min (40 atoms, 88 k-points, cell with vacuum) on 16 vCPUs (AMD EPYC).", "Together these used 6.3 vCPU-hours and 41 s of an H100.", "These runs were for 3 cuts of its faces together."]}}